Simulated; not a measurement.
{"formula": "Cu2NiV3(PO4)6", "space_group": "P1", "property": "orbital make-up of the electronic states", "method": {"name": "r²SCAN+U (U = 2.4 eV on Ni and 1 eV on V), with Löwdin's projections of the states", "program": "our DFT code", "known_error": "In our tests on eleven compounds of Cr to Ni, VASP's U, which acts on other orbitals than our DFT code's, gave the d states 1 to 9 points more of the valence edge, in one made the lowest empty state another band's, and moved the d states' centre up by up to 0.4 eV and the anion's p down by up to 0.6 in the five where those were compared, while another choice of orbitals often changes a share by 10 to 60% of itself."}, "notes": ["Our DFT code projects the states on free atoms' orbitals, made orthogonal by Löwdin's method, and our own script averages over energy, so counts and shares are approximate.", "A shell's centre is the mean energy of the middle 80% of its filled states, over all its element's atoms, and its marks are the means around their 10% and 90% points. Its count includes its share of the bonds, so a formally empty shell has one too.", "What a shell has below the lowest energy that is counted, as in the 2s bands of N, O and F, is left out, so its count can be short.", "Energies are from the valence-band top, and states are counted down to −12 eV. A shell may have gaps between its marks, so its centre is a mean and needn't be a level. Weight in a distant band can pull a mark far out, and the centre too.", "The U lowers the filled states of the shell that it acts on and raises the empty ones, so these figures depend on its size.", "The shares of the highest filled and the lowest empty state are means over any states that are degenerate with them. Those within 0.3 eV can differ, since a flatter band nearby can outweigh that state.", "The rest of the states lies in shells that aren't named, such as most elements' outer s, or in no orbital, as between the atoms. Most metals' empty p shells aren't projected on, so their neighbours' counts and shares take in part of that weight.", "The remaining notes are on the crystal's structure and ground state.", "r²SCAN binds monovalent Cu in oxides too weakly against divalent Cu and the metal, by about 0.1 eV for each Cu atom in our test against measurement. So it makes Cu₂O unstable against CuO and Cu, though the real one is stable.", "r²SCAN+U can choose the wrong magnetic order, or give one to a crystal that really has none.", "With a U, an order of the d orbitals can distort a crystal far more than it really does."], "caution": "The crystal's structure or ground state is in some doubt; see the notes after the results.", "structure": {"cell": {"a": 8.217, "b": 8.256, "c": 8.513, "alpha": 92.46, "beta": 117.81, "gamma": 118.17}, "sites": [["Cu", "1a", 0, 0, 0], ["Cu", "1a", 0.0042, 0.5032, 0.5056], ["Ni", "1a", 0.7255, 0.1405, 0.8647], ["V", "1a", 0.293, 0.8634, 0.1483], ["V", "1a", 0.2954, 0.3609, 0.6519], ["V", "1a", 0.7235, 0.649, 0.364], ["P", "1a", 0.2183, 0.9573, 0.7587], ["P", "1a", 0.2225, 0.4537, 0.9729], ["P", "1a", 0.4922, 0.7497, 0.5405], ["P", "1a", 0.5272, 0.2533, 0.4728], ["P", "1a", 0.7963, 0.5526, 0.0397], ["P", "1a", 0.8034, 0.0487, 0.2599], ["O", "1a", 0.024, 0.7559, 0.5951], ["O", "1a", 0.055, 0.2584, 0.9654], ["O", "1a", 0.182, 0.9541, 0.924], ["O", "1a", 0.1877, 0.4364, 0.7766], ["O", "1a", 0.1948, 0.6218, 0.0105], ["O", "1a", 0.1997, 0.1226, 0.6946], ["O", "1a", 0.3091, 0.5888, 0.5616], ["O", "1a", 0.3399, 0.0883, 0.2797], ["O", "1a", 0.373, 0.809, 0.3799], ["O", "1a", 0.3999, 0.3219, 0.5144], ["O", "1a", 0.4274, 0.9756, 0.8142], ["O", "1a", 0.4522, 0.5104, 0.1238], ["O", "1a", 0.5758, 0.0104, 0.1916], ["O", "1a", 0.5758, 0.5152, 0.8806], ["O", "1a", 0.5912, 0.6588, 0.4813], ["O", "1a", 0.6536, 0.2019, 0.6275], ["O", "1a", 0.6843, 0.9062, 0.7277], ["O", "1a", 0.6936, 0.4117, 0.4344], ["O", "1a", 0.8263, 0.8966, 0.3456], ["O", "1a", 0.8285, 0.3937, 0.0155], ["O", "1a", 0.8331, 0.5914, 0.2374], ["O", "1a", 0.8406, 0.0452, 0.1009], ["O", "1a", 0.9763, 0.7544, 0.0547], ["O", "1a", 0.9782, 0.2503, 0.4223]], "relaxed_in": "r²SCAN+U (U = 2.4 eV on Ni and 1 eV on V)", "starting_structure": "a calculated one from the Materials Project"}, "values": {"filled_shells": {"Cu 3d": {"electrons_per_atom": 9.2, "centre_eV": -2.58, "lower_mark_eV": -4.9, "upper_mark_eV": -1.1}, "Ni 3d": {"electrons_per_atom": 8.2, "centre_eV": -2.23, "lower_mark_eV": -5.4, "upper_mark_eV": -0.7}, "V 3d": {"electrons_per_atom": 2.9, "centre_eV": -3.84, "lower_mark_eV": -7.9, "upper_mark_eV": -0.3}, "P 3p": {"electrons_per_atom": 1.0, "centre_eV": -6.19, "lower_mark_eV": -7.7, "upper_mark_eV": -2.9}, "O 2p": {"electrons_per_atom": 5.0, "centre_eV": -4.03, "lower_mark_eV": -7.8, "upper_mark_eV": -1.4}}, "shares_within_0.3_eV_of_the_valence_band_top_percent": {"V 3d": 56, "O 2p": 37, "Cu 3d": 3, "Ni 3d": 1, "P 3p": 1, "the rest": 3}, "shares_within_0.3_eV_of_the_conduction_band_bottom_percent": {"Cu 3d": 65, "O 2p": 24, "V 3d": 4, "P 3p": 1, "the rest": 5}, "shares_of_the_highest_filled_state_percent": {"V 3d": 53, "O 2p": 38, "Cu 3d": 4, "Ni 3d": 1, "the rest": 3}, "shares_of_the_lowest_empty_state_percent": {"Cu 3d": 67, "O 2p": 20, "V 3d": 6, "P 3p": 1, "the rest": 6}, "other_spins_edge_below_the_valence_band_top_eV": 0.55, "other_spins_edge_above_the_conduction_band_bottom_eV": 1.62, "top_and_bottom_have_opposite_spins": false}, "ground_state": {"method": "r²SCAN+U", "program": "our DFT code", "energy_above_hull_meV_per_atom": 52, "magnetic_order": "ferrimagnetic", "kind_of_order_is_decided_in_this_method": false}, "notes_on_the_results": {"notes": ["The remaining notes are on the crystal's structure and ground state.", "The crystal's relaxation began in space group R3 with 36 atoms in the primitive cell, and didn't keep that symmetry.", "The magnetic order is undecided, since the lowest states are too close to rank with confidence.", "The electrons with a U may settle in several states, and this is the lowest that a search found in this cell.", "The crystal has moments on Cu, which has no U, and in our tests on such compounds so narrow a gap in r²SCAN+U was typically a seventh of HSE06's."]}, "run_times": {"this_property": ["Our DFT code, r²SCAN+U single point with density of states (36 atoms, 100 k-points, 576-point k-mesh for the density of states, spin-polarised): 14 min on 16 vCPUs (AMD EPYC)."]}}